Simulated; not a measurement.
{"formula": "PNF2", "space_group": "Cmc2_1", "property": "dielectric response", "method": {"name": "r²SCAN perturbation theory for the field, and r²SCAN+rVV10 finite displacements for the vibrations, at 0 K", "program": "dft", "known_error": "In our tests against measurements, in r²SCAN, electronic permittivities of main-group and closed-shell compounds were typically 4% too high (65 crystals), and static ones under 20 were 4% off (85, mostly measured at room temperature)."}, "notes": ["The indices and the reflectance, at normal incidence, hold well below the gap and above the vibrations, and the polarisability is by Clausius and Mossotti's relation. A single permittivity is a mean over directions, and the single index and the reflectance follow from the mean electronic permittivity. The principal indices are listed lowest first, and the birefringence is their spread.", "Tensors have x along a and y in the plane of a and b, and a Born tensor is that of the atom at its site's listed position, with a row for each direction of the field.", "The listed frequencies are harmonic, at Γ and transverse, with each degenerate set given once. Stability away from Γ wasn't calculated.", "The static permittivity is for a cell that keeps its shape, so it leaves out any part from a piezoelectric strain.", "The remaining notes are on the crystal's structure and ground state.", "The gap of a halide in r²SCAN+rVV10 is typically 25 to 35% too narrow, by our tests."], "values": {"static_permittivity": 3.53, "electronic_permittivity": 2.29, "ionic_permittivity": 1.24, "refractive_index": 1.51, "principal_refractive_indices": [1.415, 1.477, 1.64], "birefringence": 0.224, "reflectance_below_the_gap": 0.042, "electronic_polarisability_Å3_per_formula_unit": 3.79, "static_permittivity_tensor": [[2.63, 0, 0], [0, 3.04, 0], [0, 0, 4.93]], "electronic_permittivity_tensor": [[2.0, 0, 0], [0, 2.18, 0], [0, 0, 2.69]], "born_charges_e": [{"site": "P", "mean": 3.63, "tensor": [[2.62, 0, 0], [0, 3.39, -0.16], [0, 0.82, 4.88]]}, {"site": "N", "mean": -1.9, "tensor": [[-0.86, 0, 0], [0, -1.47, 0.68], [0, 0.93, -3.35]]}, {"site": "F", "mean": -0.87, "tensor": [[-0.88, -0.43, 0.13], [-0.46, -0.96, 0.13], [0.1, 0.03, -0.76]]}], "infrared_active_frequencies_cm-1": [98, 183, 242, 262, 348, 386, 492, 494, 561, 624, 856, 901, 962, 963, 1303, 1370], "permittivity_that_each_adds": [0.0, 0.08, 0.0, 0.01, 0.12, 0.06, 0.2, 0.09, 0.04, 0.09, 0.12, 0.12, 0.01, 0.02, 0.24, 0.05], "other_optical_frequencies_cm-1": [54, 109, 350, 390, 898], "highest_polar_longitudinal_frequency_cm-1": 1482}, "measured": ["Measured on (PNF2)4 (monoclinic, P21/c): refractive index 1.428 (single crystal, middle principal value).", "Measured on (NPF2)4 (P21/c): refractive index 1.37 (at 589 nm, least principal value).", "Measured on (NPF2)4 (P21/c): refractive index 1.46 (at 589 nm, greatest principal value)."], "structure": {"cell": {"a": 8.373, "b": 5.143, "c": 4.907}, "sites": [["P", "4a", 0, 0.144, 0], ["N", "4a", 0, 0.0999, 0.3135], ["F", "8b", 0.1399, 0.3279, 0.9304]], "relaxed_in": "r²SCAN+rVV10", "starting_structure": "a calculated one from the Materials Project"}, "ground_state": {"method": "r²SCAN+rVV10", "program": "dft", "energy_above_hull_meV_per_atom": 0, "magnetic_order": "none"}, "notes_on_the_results": {"notes": ["Of the 1.24 that the ions add to the mean permittivity, 0.24 comes from the vibration at 1303 cm⁻¹ (kinetic energy 79% N and 21% P), 0.20 from that at 492 cm⁻¹ (43% P, 38% F and 19% N) and 0.12 from that at 856 cm⁻¹ (66% F and 30% P). The lowest vibration that adds 0.1 or more is at 348 cm⁻¹ (73% F, 15% P and 11% N), and adds 0.12. The polar vibrations' mean frequency, weighted by what each adds and taken over inverse squares, is 463 cm⁻¹.", "The lowest optical vibration's kinetic energy is 88% F, and the highest one's 89% N and 11% P."]}, "run_times": {"this_property": ["r²SCAN+rVV10 finite-difference Γ-point phonons with their ground state (8 atoms, 96 k-points): 1.9 min on 16 vCPUs (AMD EPYC).", "r²SCAN DFPT permittivity and Born charges with their ground state (8 atoms, 96 k-points): 35 s on 4 vCPUs (AMD EPYC).", "Together these used 33 vCPU-minutes."]}}